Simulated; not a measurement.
{"formula": "GdMn3V4O12", "space_group": "R-3", "property": "relaxed structure and formation energy", "method": {"name": "r²SCAN+U (U = 1.7 eV on Mn and 1 eV on V)", "program": "dft", "known_error": "On oxides and halides with a U in our tests, it missed measured formation enthalpies by 0.03 eV per atom and volumes by 1% on average. Its competing phases and elements may have used any of our builds. Put on one zero, their energies agreed within 0.13 meV per atom in nine of ten, but about one magnetic run in fifty ended in another state."}, "notes": ["The hull is built from a list of measured and predicted phases of these elements, in the same method. Most of those were relaxed by a learned potential and then loosely by DFT, which in a few left the potential's cell as it was.", "The energies of the metals with a U, and of O₂, F₂ and Cl₂, each have a shift that is fitted to measured formation enthalpies.", "A label such as V1 counts that element's sites, in the structure's order.", "The crystal's structure is within 0.1 Å of space group Im-3.", "The formation energy is relative to ferromagnetic hcp Gd, Mn's fitted energy, V's fitted energy and O₂'s fitted energy.", "Our list of phases has no other structure of this formula, so none was compared.", "In our tests on oxides, the gap in r²SCAN with a U missed measured ones by 0.5 eV on average, and was about as often too wide as too narrow.", "r²SCAN+U can choose the wrong magnetic order, or give one to a crystal that really has none.", "With a U, an order of the d orbitals can distort a crystal far more than it really does."], "caution": "Some of these results are doubtful; see the notes after them.", "values": {"formation_energy_eV_per_atom": -2.546, "energy_above_hull_meV_per_atom": 40, "band_gap_eV": 0.45, "gap_is_direct": true, "least_direct_gap_eV": 0.45, "density_g_per_cm3": 5.78, "volume_Å3_per_atom": 10.32, "magnetic_order": "ferromagnetic", "kind_of_order_is_decided_in_this_method": true, "net_moment_μB_per_formula_unit": 27.0, "dimensions_of_bonding": 3, "is_polar": false, "nearest_neighbours_Å": {"V–O": 1.96, "Mn–O": 1.97, "Gd–O": 2.59}, "neighbours": {"Gd": "12 O (6 at 2.59 and 6 at 2.62 Å) [GdO₁₂ icosahedron]", "Mn": "8 O (4 at 1.97, 2 at 2.81 and 2 at 2.84 Å) [MnO₄ square, angles 83 to 97°; 4 more O at 3.30 to 3.31 Å]", "V1": "6 O at 1.98 Å [VO₆ octahedron]", "V2": "6 O (2 at 1.96, 2 at 1.98 and 2 at 2.00 Å) [VO₆ octahedron]", "O1": "2 Mn at 1.97 and 2.84 Å, 2 V at 1.98 Å and 1 Gd at 2.59 Å", "O2": "2 V at 1.96 and 2.00 Å, 2 Mn at 1.97 and 2.81 Å and 1 Gd at 2.62 Å"}, "shortest_distances_of_other_pairs_Å": {"Gd–V": 3.22, "Mn–V": 3.22, "Gd–Mn": 3.72, "Mn–Mn": 3.72, "V–V": 3.72}, "lowest_mixture_of_other_formulas": [{"formula": "MnV2O4", "space_group": "I4_1/a", "share_of_atoms": 0.467, "formation_energy_eV_per_atom": -2.418, "structure_is_from": "the Materials Project"}, {"formula": "GdVO4", "space_group": "I4_1/amd", "share_of_atoms": 0.3, "formation_energy_eV_per_atom": -3.179, "structure_is_from": "the Materials Project"}, {"formula": "Mn5VO8", "space_group": "C2/m", "share_of_atoms": 0.233, "formation_energy_eV_per_atom": -2.155, "structure_is_from": "the Materials Project"}], "energy_above_that_mixture_meV_per_atom": 40}, "structure": {"cell": {"a": 10.535, "c": 6.441}, "sites": [["Gd", "3a", 0, 0, 0], ["Mn", "9e", 0.5, 0, 0], ["V", "3b", 0, 0, 0.5], ["V", "9d", 0.5, 0, 0.5], ["O", "18f", 0.0158, 0.1588, 0.6824], ["O", "18f", 0.0442, 0.2627, 0.0828]], "relaxed_in": "r²SCAN+U (U = 1.7 eV on Mn and 1 eV on V)", "before_relaxation": {"source": "a calculated one from the Open Quantum Materials Database", "space_group": "Im-3", "cell": {"a": 7.469}, "sites": [["Gd", "2a", 0, 0, 0], ["Mn", "6b", 0, 0.5, 0.5], ["V", "8c", 0.25, 0.25, 0.25], ["O", "24g", 0, 0.1838, 0.2976]]}}, "notes_on_the_results": {"notes": ["A learned potential took the relaxation's first steps, and DFT finished it. Its relaxation looked for no distortion of lower symmetry, except any that an order of spins or orbitals brings. A separate calculation of its harmonic phonons, in the same method, gave an imaginary mode. That may mean that the crystal would distort at 0 K, but in a metal or a magnet it can also be only an error of that calculation. These values are for the structure as given.", "The crystal's relaxation began in space group Im-3 with 20 atoms in the primitive cell, and didn't keep that symmetry.", "Through its 12 O, Gd shares faces with 8 V, edges with 6 Mn, and corners with 12 Mn. Through its 8 O, Mn shares edges with 2 Gd, 4 Mn and 8 V, and corners with 4 Gd. Through its 6 O, each V shares faces with 2 Gd, edges with 6 Mn, and corners with 6 V (V–O–V 140°).", "Occupations of the d shells' natural orbitals, out of 1 for each spin, with U = 1.7 eV on Mn and 1 eV on V: Mn, majority 1.00 × 2, 0.99, 0.97, 0.67 and minority 0.21, 0.08, 0.06, 0.04 × 2; V2, majority 0.92, 0.89, 0.28, 0.26, 0.20 and minority 0.23, 0.22, 0.12, 0.08 × 2; V1, majority 0.91 × 2, 0.27 × 2, 0.20 and minority 0.22 × 2, 0.12, 0.08 × 2.", "The electrons with a U may settle in several states, and this is the lowest that a search found in this cell. The orbitals with a U have less symmetry than the starting structure, and the atoms were free to follow.", "The band gap is direct, at a point near k = (0.03, 0.93, 0.47). Both edges of the gap belong to the majority spin. Here k is in the reciprocal axes of the conventional cell."]}, "run_times": {"relaxation_and_ground_state": ["r²SCAN+U single point, 4 runs (20 atoms, spin-polarised): from 1.7 min to 3.4 min (both of those: 54 k-points) on 4 vCPUs (Intel Xeon), summing to 9.8 min.", "r²SCAN+U single point, 3 runs (20 atoms, 5×5×5 k-mesh, spin-polarised, light settings): 50 to 97 s each on 16 vCPUs (AMD EPYC), summing to 3.5 min.", "r²SCAN+U search for the lowest filling of the orbitals, 3 runs (20 atoms, 3×3×3 k-mesh, spin-polarised, light settings): 24 s to 18 min each on 4 vCPUs (Intel Xeon), summing to 20 min.", "r²SCAN+U single point, 8 runs (20 atoms, spin-polarised): from 7 s (3×3×3 k-mesh, light settings) to 65 s (6×6×6 k-mesh) on 4 vCPUs, summing to 3.8 min.", "r²SCAN+U single point (20 atoms, 54 k-points, spin-polarised): 4 s on one H100 GPU.", "r²SCAN+U single point, 55 runs (spin-polarised, light settings): from 9 s (20 atoms, 5×5×5 k-mesh) to 66 s (40 atoms, 64 k-points) on 16 vCPUs (AMD EPYC), summing to 25 min.", "r²SCAN+U relaxation, 7 runs (20 atoms, spin-polarised): from 43 s (5×5×5 k-mesh, 5 steps) to 3.7 min (6×6×6 k-mesh, 12 steps) on 16 vCPUs (AMD EPYC), summing to 11 min.", "r²SCAN+U relaxation, 2 runs (20 atoms, spin-polarised): 76 s (5×5×5 k-mesh, 7 steps) and 3.3 min (6×6×6 k-mesh, 5 steps) on 4 vCPUs (Intel Xeon).", "r²SCAN+U relaxation (20 atoms, 6×6×6 k-mesh, spin-polarised, 2 steps): 4 s on one H100 GPU.", "r²SCAN+U single point with band energies, 4 runs (20 atoms, 6×6×6 k-mesh, spin-polarised): from 33 s (bands at 19 k-points) to 85 s (bands at 15 k-points) on 4 vCPUs (Intel Xeon), summing to 4.0 min.", "Together these used 13 vCPU-hours and 8 s of an H100."]}}